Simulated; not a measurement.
{"formula": "As2S5", "space_group": "C2/c", "property": "band gap", "method": {"name": "HSE06, without phonons or spin–orbit coupling, but for the values that name the coupling", "program": "dft", "known_error": "In our tests on 150 semiconductors to which it gave 1 to 4 eV, HSE06 missed the measured gap by 0.3 eV on average, and was up to about 1 eV too narrow in ionic ones."}, "notes": ["HSE06's band edges were sought on its k-mesh, at points where the ground state's bands lie at or near their edges, and where its own levels pointed to a narrower gap. So a place that symmetry doesn't fix is usually taken from those bands, and is only rough.", "Coordinates of k are in the reciprocal axes of the conventional cell."], "structure": {"cell": {"a": 14.224, "b": 8.616, "c": 6.201, "beta": 112.05}, "sites": [["As", "8f", 0.1263, 0.0888, 0.2716], ["S", "4e", 0, 0.9137, 0.25], ["S", "8f", 0.0399, 0.4197, 0.4195], ["S", "8f", 0.223, 0.077, 0.665]], "relaxed_in": "r²SCAN+rVV10", "starting_structure": "a calculated one from the Open Quantum Materials Database"}, "values": {"band_gap_eV": 2.19, "gap_type": "indirect", "valence_top_at": "zone-boundary point k = (0.5, 0.5, 0)", "conduction_bottom_at": "zone-boundary point k = (1, 0, 0)", "least_direct_gap_eV": 2.29, "least_direct_gap_at": "near k = (0, 0.4, 0)", "band_gap_with_spin_orbit_eV": 2.18}, "measured": ["Measured on As2S5 (amorphous): optical gap 2.2 eV (optical absorption edge)."], "ground_state": {"method": "r²SCAN+rVV10", "program": "dft", "energy_above_hull_meV_per_atom": 67, "band_gap_eV": 1.56, "magnetic_order": "none"}, "notes_on_the_results": {"notes": ["The gap with spin–orbit coupling is HSE06's, less the 0.01 eV that the coupling takes from the gap in r²SCAN on this structure."]}, "run_times": {"this_property": ["HSE06 single point with band energies (14 atoms, 30 k-points, bands at 5 k-points): 25 s on 16 vCPUs (AMD EPYC).", "r²SCAN single point (14 atoms, 30 k-points): 8 s on 4 vCPUs (AMD EPYC).", "r²SCAN single point (14 atoms, 126 k-points): 7 s on 16 vCPUs (AMD EPYC).", "r²SCAN single point with band energies, 2 runs (14 atoms, 30 k-points): 7 s (bands at 41 k-points) and 9 s (bands at 77 k-points) on 16 vCPUs (AMD EPYC).", "r²SCAN+SOC single point with band energies (14 atoms, 30 k-points, with a search for the band edges over many further k-points): 14 s on 16 vCPUs (AMD EPYC).", "Together these used 17 vCPU-minutes.", "Of these, the runs added for a study of the band edges with spin–orbit coupling (methods run: r²SCAN, r²SCAN+SOC) used 10 vCPU-minutes.", "A calculation may also rest on runs that weren't added for it."]}}